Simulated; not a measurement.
{"material": "amorphous Ti₈₅Nb₉Pb₆ oxide", "nominal_atomic_percent": {"Nb": 3.02, "O": 66.5, "Pb": 2.01, "Ti": 28.48}, "how_its_cells_were_made": "The learned potential PET-MAD-S 1.6 cooled 6 melts of about 100 atoms (starting temperature 2800 to 3400 K) at 62 to 74 K/ps, with its pressure corrected to DFT's, to 45% of their starting temperature, and then to 300 K in a few ps. VASP, in r²SCAN+rVV10 without spin, then relaxed each glass's atoms and volume at 0 K. Springs kept the hot anions from pairing. So fast a quench leaves more disorder than a real glass has, and the composition may really crystallise or unmix.", "cell": "Number 6 of 6. One cell's values scatter about the glass's.", "atoms_in_the_cell": {"Nb": 2, "O": 65, "Pb": 2, "Ti": 29}, "structure": {"method": "A learned potential's quench, last relaxed in r²SCAN+rVV10 by our DFT code.", "cubic_cell_side_angstrom": 10.422, "positions_angstrom": {"Nb": [[0.09, 2.87, 3.25], [2.62, 7.67, 2.33]], "O": [[4.61, 9.1, 1.77], [7.83, 1.27, 6.64], [8.68, 8.62, 8.08], [8.43, 4.94, 1.55], [5.43, 7.33, 7.23], [1.37, 8.33, 0.96], [1.92, 9.34, 3.1], [1.58, 3.21, 4.36], [8.54, 2.67, 3.41], [5.71, 5.19, 8.92], [1.47, 5.18, 9.43], [2.36, 8.65, 8.94], [6.38, 9.66, 7.57], [6.79, 8.37, 2.7], [10.31, 6.51, 0.48], [1.86, 0.68, 5.11], [8.03, 7.79, 0.12], [7.38, 3.02, 9.02], [0.69, 1.3, 2.5], [8.72, 8.93, 5.54], [0.04, 10.37, 7.33], [3.94, 2.96, 5.11], [5.19, 7.89, 9.8], [6.42, 2.27, 4.8], [3.48, 6.5, 8.56], [3.79, 7.91, 3.97], [1.24, 8.5, 5.69], [3.18, 2.36, 2.31], [4.18, 10.27, 9.05], [0.4, 4.1, 1.87], [5.98, 9.35, 5.08], [0.79, 3.09, 7.33], [5.49, 1.11, 2.11], [4.75, 1.96, 10.19], [1.4, 6.46, 2.96], [3.1, 6.75, 0.72], [2.23, 2.14, 9.68], [4.25, 5.74, 5.56], [5.96, 4.31, 6.64], [6.48, 10.0, 0.22], [9.91, 4.76, 4.21], [8.42, 1.62, 0.94], [0.3, 10.4, 10.23], [9.75, 6.66, 6.12], [3.76, 8.79, 6.37], [2.42, 0.93, 7.66], [2.71, 0.1, 0.7], [3.98, 4.4, 0.42], [7.44, 0.17, 3.41], [3.52, 3.76, 7.86], [8.67, 5.07, 9.39], [0.26, 7.38, 8.46], [7.1, 4.86, 4.1], [9.99, 2.87, 9.88], [9.98, 1.95, 5.23], [6.92, 7.03, 5.3], [9.64, 9.4, 2.49], [4.07, 0.27, 4.16], [5.87, 6.3, 1.25], [8.96, 6.95, 3.38], [6.62, 3.35, 1.32], [5.04, 4.2, 2.96], [5.05, 1.54, 7.16], [8.45, 4.16, 6.42], [7.71, 6.49, 7.82]], "Pb": [[8.34, 0.38, 9.1], [1.27, 5.04, 5.79]], "Ti": [[4.62, 6.01, 10.22], [1.97, 0.09, 9.44], [7.28, 8.13, 6.89], [8.39, 8.84, 3.62], [4.15, 8.48, 8.28], [3.0, 1.89, 4.05], [0.73, 10.03, 1.62], [1.56, 6.98, 9.8], [3.85, 2.02, 8.45], [4.48, 5.26, 7.43], [8.39, 3.51, 0.06], [10.2, 8.47, 6.76], [7.36, 1.68, 2.31], [4.65, 0.15, 0.42], [0.86, 1.33, 6.57], [6.18, 0.54, 6.24], [8.97, 6.95, 9.24], [5.46, 3.88, 4.83], [10.09, 5.81, 2.14], [1.09, 3.45, 9.14], [6.43, 8.25, 0.8], [5.01, 7.47, 5.4], [8.61, 5.88, 4.93], [2.65, 9.39, 4.92], [7.37, 4.58, 7.98], [5.55, 9.91, 3.24], [8.28, 2.58, 5.44], [6.7, 4.98, 2.3], [4.57, 3.05, 1.39]]}}, "density": {"method": "The volume that VASP's r²SCAN+rVV10 gave after the learned potential's quench.", "known_error": "It was 4% from the measured density (root mean square) in 45 oxide glasses and dense films.", "g_per_cm3": 4.44}, "thermal_conductivity": {"method": "Calculated by the harmonic theory of Allen and Feldman, in r²SCAN+rVV10 without spin, by our plane-wave PAW DFT code. That relaxed the cell's atoms again at its volume, to 0.003 eV/Å, and found its force constants by perturbation theory, at 500 eV and Γ. They were interpolated to 4×4×4 wavevectors, with the long-ranged forces of the Born charges. A mode's diffusivity sums its couplings to the others by the heat flux, and we gave that sum's delta function a Gaussian's standard deviation of 1.2 meV, which is four spacings of the lower half of the modes. The modes have Bose–Einstein statistics, and the structure is frozen at every temperature. Anharmonicity, the long free paths of sound waves, any electrons' heat and a film's interfaces are left out.", "known_error": "It usually reads low, and it failed its check on films. For about 55 bulk oxide glasses at room temperature, it gave a median 0.8 of the measured value, and 0.65 to 1.1 for eight in ten. About a quarter of those were measured as diffusivities, which we multiplied by our own heat capacities. For 19 oxide and nitride films the median was 0.8 too, but that range was 0.5 to 1.6, and it predicted the changes between one laboratory's films no better than assuming none. In–Zn and In–Ga–Zn oxides read 0.45 to 0.75, and no oxide of Hf or Zr could be checked. Other temperatures are nearly unchecked, and the cold values can be much lower still, as Si₃N₄'s was at 100 K.", "at_300_k_w_per_m_k": 1.13, "along_x_y_and_z_at_300_k_w_per_m_k": [1.13, 1.11, 1.15], "by_temperature_w_per_m_k": {"100 K": 0.491, "150 K": 0.733, "200 K": 0.911, "250 K": 1.04, "300 K": 1.13, "400 K": 1.25, "500 K": 1.31, "600 K": 1.35}}, "dielectric_response": {"method": "Perturbation theory in r²SCAN+rVV10 by our DFT code, on a shifted 2×2×2 mesh, with the ions' part from the harmonic modes at Γ. One soft mode can dominate that part in a cell.", "known_error": "These weren't themselves checked against measurements. In 356 oxide cells both constants were a median 2% above those of a method in VASP, whose static constant erred by about 25% against measured oxides. That one was 1.6 to 1.8 times too high for five of nine films with much La or Zr, and only 0.4 to 0.6 of the four highest measured constants, those of Nb₂O₅, SrTa₂O₆, LaLuO₃ and a bismuth borate.", "electronic_dielectric_constant": 5.76, "static_dielectric_constant": 37.2, "mean_born_charges_e": {"Nb": 6.35, "O": -2.73, "Pb": 3.55, "Ti": 5.45}}, "run_times": ["r²SCAN+rVV10 relaxation, perturbation theory with a field and Allen–Feldman sums in our DFT code (98 atoms): 517 s on 16 vCPUs (AMD EPYC)."]}